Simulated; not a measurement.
{"formula": "Th3Ni2B2C3", "space_group": "I4/mmm", "property": "plasma frequency and Fermi velocity", "method": {"name": "r²SCAN", "program": "The DFT code and BoltzTraP2 26.3.1", "known_error": "In our tests on 28 metals, its plasma frequencies missed the measured ones by 13% in the median and were mostly too high, most of all in the magnets Fe and FeSn, at 1.7 and 2.6 times the measured."}, "notes": ["BoltzTraP2 interpolated the bands from 335 irreducible k-points. The sums over the Fermi surface are at 300 K, without spin–orbit coupling. The plasma frequency is Drude's, unscreened. All electrons are taken to have one mean free path λ, which isn't calculated. Correlations that make electrons heavier are left out."], "values": {"plasma_frequency_eV": 3.93, "rms_fermi_velocity_1e5_m_per_s": 4.19, "resistivity_times_mean_free_path_1e-16_ohm_m2": 15.1, "lowest_plasma_frequency_eV": 2.2, "highest_plasma_frequency_eV": 4.56, "resistivity_times_mean_free_path_along_best_axis_1e-16_ohm_m2": 11.6, "resistivity_times_mean_free_path_along_worst_axis_1e-16_ohm_m2": 38.6}, "structure": {"cell": {"a": 3.776, "c": 20.26}, "sites": [["Th", "2a", 0, 0, 0], ["Th", "4e", 0, 0, 0.3671], ["Ni", "4d", 0, 0.5, 0.25], ["B", "4e", 0, 0, 0.2016], ["C", "2b", 0, 0, 0.5], ["C", "4e", 0, 0, 0.1258]], "relaxed_in": "r²SCAN", "starting_structure": "a calculated one, made by putting other elements into a structure from the Materials Project or the Crystallography Open Database and relaxing it with the learned potential PET-OMat"}, "ground_state": {"method": "r²SCAN", "program": "dft", "energy_above_hull_meV_per_atom": 7, "magnetic_order": "none"}, "notes_on_the_results": {"notes": ["The plasma frequency is 4.56 eV in the ab plane and 2.20 along c, with a root mean square of 3.93. On their own k-mesh, these sums have 0.49 states per eV and atom at the Fermi level.", "The resistivity times λ is 11.6 × 10⁻¹⁶ Ω m² in the ab plane and 38.6 along c, with a harmonic mean of 15.1."]}, "run_times": {"this_property": ["r²SCAN single point with band energies (10 atoms, 324 k-points, bands at 65 k-points): 13 s on 4 vCPUs (Intel Xeon).", "r²SCAN single point with band energies, 4 runs (10 atoms, 324 k-points): from 10 s (bands at 157 k-points) to 25 s (bands at 320 k-points) on 16 vCPUs (Intel Xeon), summing to 66 s.", "BoltzTraP2, band interpolation and Boltzmann transport, 3 runs (10 atoms, 4 bands): from 5 s (335 irreducible k-points) to 7 s (157 irreducible k-points) on 4 vCPUs (AMD EPYC), summing to 19 s.", "Together these used 20 vCPU-minutes."]}}